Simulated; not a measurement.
{"formula": "Mn3VSb2(PO4)6", "space_group": "R3", "property": "orbital make-up of the electronic states", "method": {"name": "r²SCAN+U (U = 1.7 eV on Mn and 1 eV on V), with Löwdin's projections of the states", "program": "our DFT code", "known_error": "In our tests on eleven compounds of Cr to Ni, VASP's U, which acts on other orbitals than our DFT code's, gave the d states 1 to 9 points more of the valence edge, in one made the lowest empty state another band's, and moved the d states' centre up by up to 0.4 eV and the anion's p down by up to 0.6 in the five where those were compared, while another choice of orbitals often changes a share by 10 to 60% of itself."}, "notes": ["Our DFT code projects the states on free atoms' orbitals, made orthogonal by Löwdin's method, and our own script averages over energy, so counts and shares are approximate.", "A shell's centre is the mean energy of the middle 80% of its filled states, over all its element's atoms, and its marks are the means around their 10% and 90% points. Its count includes its share of the bonds, so a formally empty shell has one too.", "What a shell has below the lowest energy that is counted, as in the 2s bands of N, O and F, is left out, so its count can be short.", "Energies are from the valence-band top, and states are counted down to −12 eV, or −17 for Sb 5s. A shell may have gaps between its marks, so its centre is a mean and needn't be a level. Weight in a distant band can pull a mark far out, and the centre too.", "The U lowers the filled states of the shell that it acts on and raises the empty ones, so these figures depend on its size.", "The shares of the highest filled and the lowest empty state are means over any states that are degenerate with them. Those within 0.3 eV can differ, since a flatter band nearby can outweigh that state.", "The rest of the states lies in shells that aren't named, such as most elements' outer s, or in no orbital, as between the atoms. Most metals' empty p shells aren't projected on, so their neighbours' counts and shares take in part of that weight.", "These states are calculated without spin–orbit coupling, which would split Sb 5p.", "The remaining notes are on the crystal's structure and ground state.", "In our tests on oxides, the gap in r²SCAN with a U missed measured ones by 0.5 eV on average, and was about as often too wide as too narrow.", "r²SCAN+U can choose the wrong magnetic order, or give one to a crystal that really has none."], "caution": "The crystal's structure or ground state is in some doubt; see the notes after the results.", "structure": {"cell": {"a": 8.428, "c": 22.809}, "sites": [["Mn", "3a", 0, 0, 0], ["Mn", "3a", 0, 0, 0.1719], ["Mn", "3a", 0, 0, 0.4863], ["V", "3a", 0, 0, 0.6947], ["Sb", "3a", 0, 0, 0.3148], ["Sb", "3a", 0, 0, 0.8594], ["P", "9b", 0.0056, 0.7218, 0.5886], ["P", "9b", 0.0234, 0.3589, 0.7551], ["O", "9b", 0.0302, 0.8253, 0.5323], ["O", "9b", -0.0448, 0.1537, 0.7422], ["O", "9b", 0.0286, 0.8249, 0.6445], ["O", "9b", 0.0395, 0.2357, 0.0328], ["O", "9b", 0.0593, 0.8534, 0.2558], ["O", "9b", 0.1548, 0.4127, 0.8067], ["O", "9b", 0.19, 0.4779, 0.102], ["O", "9b", 0.1521, 0.6588, 0.5871]], "relaxed_in": "r²SCAN+U (U = 1.7 eV on Mn and 1 eV on V)", "starting_structure": "a calculated one from the Materials Project"}, "values": {"filled_shells": {"Mn 3d": {"electrons_per_atom": 5.0, "centre_eV": -3.08, "lower_mark_eV": -6.7, "upper_mark_eV": -0.5}, "V 3d": {"electrons_per_atom": 2.9, "centre_eV": -3.95, "lower_mark_eV": -7.9, "upper_mark_eV": -0.2}, "Sb 5s": {"electrons_per_atom": 1.7, "centre_eV": -7.47, "lower_mark_eV": -12.0, "upper_mark_eV": -2.4}, "Sb 5p": {"electrons_per_atom": 1.3, "centre_eV": -5.49, "lower_mark_eV": -8.6, "upper_mark_eV": -2.4}, "P 3p": {"electrons_per_atom": 1.0, "centre_eV": -6.37, "lower_mark_eV": -8.1, "upper_mark_eV": -3.5}, "O 2p": {"electrons_per_atom": 5.0, "centre_eV": -4.26, "lower_mark_eV": -8.0, "upper_mark_eV": -1.7}}, "shares_within_0.3_eV_of_the_valence_band_top_percent": {"Mn 3d": 41, "O 2p": 38, "V 3d": 15, "P 3p": 1, "the rest": 4}, "shares_within_0.3_eV_of_the_conduction_band_bottom_percent": {"V 3d": 37, "O 2p": 29, "Mn 3d": 26, "P 3p": 1, "Sb 5p": 1, "the rest": 6}, "shares_of_the_highest_filled_state_percent": {"Mn 3d": 53, "O 2p": 41, "P 3p": 1, "Sb 5p": 1, "the rest": 4}, "shares_of_the_lowest_empty_state_percent": {"Mn 3d": 52, "O 2p": 34, "P 3p": 1, "Sb 5p": 1, "the rest": 12}, "other_spins_edge_below_the_valence_band_top_eV": 0.04, "other_spins_edge_above_the_conduction_band_bottom_eV": 0.04, "top_and_bottom_have_opposite_spins": false}, "ground_state": {"method": "r²SCAN+U", "program": "our DFT code", "energy_above_hull_meV_per_atom": 91, "magnetic_order": "ferrimagnetic", "kind_of_order_is_decided_in_this_method": false}, "notes_on_the_results": {"notes": ["The remaining notes are on the crystal's structure and ground state.", "The crystal's relaxation moved far from the starting structure.", "The magnetic order is undecided, since the lowest states are too close to rank with confidence.", "The gap depends on the order: in r²SCAN+U and on the same k-points, another state, with a net moment of 14.0 μB per formula unit, has a gap that is 0.16 eV narrower.", "The electrons with a U may settle in several states, and this is the lowest that a search found in this cell."]}, "run_times": {"this_property": ["Our DFT code, r²SCAN+U single point with density of states (36 atoms, 5×5×5 k-mesh, 8×8×8 k-mesh for the density of states, spin-polarised): 4.5 min on 16 vCPUs (AMD EPYC)."]}}